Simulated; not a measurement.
{"material": "amorphous Sn₄₂Zn₄₀Ga₁₈ oxide", "family": "amorphous oxide semiconductors", "design": {"base": "Sn", "second": "Zn", "second_percent": 40, "third": "Ga", "third_percent": 18, "fourth": null, "fourth_percent": 0}, "nominal_atomic_percent": {"Ga": 7.17, "O": 60.16, "Sn": 16.73, "Zn": 15.94}, "method": "One cell of this glass, which learned potentials quenched from the melt and DFT then relaxed. One cell's values scatter about the glass's. Springs kept the hot anions from pairing. So fast a quench leaves more disorder than a real glass has, and the composition may really crystallise or unmix. VASP then calculated the cells in r²SCAN+rVV10 at one k-point, without spin. A cell counts as relaxed if no force is over 0.15 eV/Å. A learned potential proposes how the ions follow a strain or a field, and directions in which it slides are pinned. That can leave one cell's modulus a fifth too high. The moduli are Voigt's averages, an upper bound. Neighbours are counted within 1.32 times the cation's usual distance to its three nearest anions, and their means are over the cations. The mean bond length averages each kind of bond's median. The formation energy is from the elements' crystals and molecules, whose runs had their own cutoff and k-meshes, with no correction. The electrons' responses are plain r²SCAN's. The spectrum is of independent electrons on a finer mesh, with the empty bands raised by HSE06's shift. Tauc's line is fitted where α is 30,000 to 200,000 per cm, and no gap is given where it ends well below the cells' lowest transitions. The index is at 633 nm, from ε∞ in a finite field, with that spectrum's dispersion.", "check_against_measurements": {"summary": "Against measurements on dense films and bulk glasses of oxides and oxynitrides, this method's mean error, and its root-mean-square error in a change, were: density 1% low and 5% (45 cases); Young's modulus 18% low and 21% (29 cases); index 1% high and 3% (34 cases); dielectric constant κ 3% low and 37% (76 cases); Tauc gap 13% low and 23% (31 cases, and 1 with no value). Over amorphous materials of all sorts, they were 1% high and 2% for 50 bond lengths, and 1% high and 13% for 53 coordination numbers. No formation energy or thermal conductivity was compared.", "properties": {"density": {"bar": "met", "least_change_taken_as_resolved": "12%"}, "Young's modulus": {"bar": "missed, with an error in a change of 21% (23% among films), against a bar of 11% and 64% for predicting no change", "least_change_taken_as_resolved": "26%"}, "refractive index": {"bar": "missed, with an error in a change of 4.1% among films, against a bar of 3.5% and 19% for predicting no change", "least_change_taken_as_resolved": "7%"}, "dielectric constant κ": {"bar": "missed, with an error in a change of 37% (45% among films), against a bar of 15% and 90% for predicting no change", "least_change_taken_as_resolved": "57%"}, "mean bond length": {"bar": "missed, with an error in a change of 2.7% among films, against a bar of 2% and 22% for predicting no change", "least_change_taken_as_resolved": "4%"}, "mean coordination number": {"bar": "missed, with an error in a change of 13% (15% among films), against a bar of 10% and 69% for predicting no change", "least_change_taken_as_resolved": "17%"}}}, "atoms_in_the_cell": {"Ga": 8, "O": 62, "Sn": 17, "Zn": 16}, "density_g_per_cm3": 6.103, "youngs_modulus_gpa": 121.294, "mean_coordination": 5.049, "mean_bond_length_angstrom": 2.014, "formation_energy_ev_per_atom": -1.754, "bulk_modulus_gpa": 117.452, "shear_modulus_gpa": 45.672, "failures": [], "structure_from_the_learned_potential": {"cubic_cell_side_angstrom": 10.805, "positions_angstrom": {"Ga": [[3.399, 0.146, 2.169], [5.667, 10.225, 4.22], [0.187, 1.851, 5.629], [5.847, 2.382, 3.054], [2.468, 6.937, 8.944], [7.914, 7.719, 4.044], [5.792, 5.882, 5.671], [1.642, 1.941, 8.189]], "O": [[0.694, 1.999, 9.889], [1.204, 9.674, 10.726], [9.433, 10.765, 10.068], [3.089, 1.328, 3.644], [10.25, 5.594, 3.989], [9.51, 8.576, 4.439], [4.061, 9.766, 5.166], [4.63, 6.627, 4.439], [0.56, 3.894, 1.572], [9.617, 1.902, 1.067], [6.055, 7.672, 0.022], [10.521, 1.532, 7.526], [4.852, 9.73, 2.653], [1.236, 10.161, 8.077], [1.957, 1.838, 6.353], [8.616, 3.449, 3.761], [9.168, 0.988, 5.036], [5.29, 4.437, 6.719], [6.081, 0.922, 10.025], [5.244, 5.15, 1.257], [4.686, 1.786, 1.725], [1.935, 1.21, 1.371], [0.927, 10.236, 5.254], [6.965, 9.121, 4.886], [2.968, 3.477, 0.419], [5.992, 1.65, 7.332], [10.547, 3.641, 6.153], [7.954, 2.781, 9.536], [7.766, 7.563, 2.266], [1.734, 6.029, 10.537], [9.536, 5.942, 6.875], [2.069, 5.425, 6.234], [3.16, 8.15, 10.202], [7.381, 1.82, 2.133], [3.945, 10.573, 0.288], [8.164, 0.156, 7.341], [0.219, 7.738, 1.985], [10.271, 10.634, 2.414], [4.959, 3.408, 9.514], [7.438, 10.178, 0.848], [2.21, 9.407, 2.534], [0.333, 2.192, 3.786], [4.65, 9.726, 8.323], [2.529, 4.442, 3.515], [3.179, 6.934, 2.268], [5.479, 3.981, 3.802], [1.95, 3.879, 8.435], [1.512, 7.76, 4.723], [7.475, 6.081, 4.9], [10.309, 4.47, 9.178], [8.571, 5.261, 1.076], [9.123, 7.305, 10.094], [3.141, 1.171, 9.01], [5.759, 7.274, 6.923], [4.105, 6.013, 8.869], [9.907, 8.9, 7.095], [2.843, 8.157, 7.468], [7.012, 5.417, 8.922], [7.959, 3.469, 6.744], [0.75, 7.018, 8.12], [7.192, 8.865, 8.688], [6.176, 1.155, 4.439]], "Sn": [[0.382, 9.158, 3.52], [9.24, 1.605, 3.093], [8.971, 4.727, 5.314], [1.13, 3.991, 10.463], [4.242, 1.867, 10.591], [1.94, 7.857, 0.995], [6.367, 10.726, 8.301], [6.423, 3.509, 8.177], [0.237, 0.523, 0.555], [1.928, 2.747, 2.673], [7.828, 1.276, 0.225], [9.997, 10.558, 8.207], [4.247, 5.305, 2.964], [2.867, 9.984, 9.4], [1.12, 8.594, 6.572], [5.94, 7.158, 8.9], [0.497, 5.078, 7.397]], "Zn": [[4.171, 4.938, 10.514], [9.44, 7.327, 8.224], [9.361, 2.925, 8.199], [8.043, 8.814, 10.534], [6.784, 6.227, 1.308], [9.421, 7.055, 1.287], [3.494, 4.638, 7.251], [9.723, 4.519, 2.432], [2.759, 0.443, 5.307], [7.391, 1.736, 5.871], [1.309, 5.764, 4.433], [5.615, 9.473, 0.861], [3.474, 8.249, 3.78], [8.662, 9.915, 5.603], [4.495, 8.65, 6.632], [8.628, 5.186, 9.985]]}}, "structure_relaxed_by_dft": {"cubic_cell_side_angstrom": 10.788, "positions_angstrom": {"Ga": [[3.396, 0.146, 2.165], [5.66, 10.208, 4.217], [0.199, 1.827, 5.611], [5.839, 2.403, 3.067], [2.475, 6.928, 8.917], [7.906, 7.7, 4.044], [5.775, 5.843, 5.64], [1.644, 1.937, 8.173]], "O": [[0.691, 1.997, 9.874], [1.195, 9.651, 10.695], [9.406, 10.746, 10.052], [3.09, 1.335, 3.642], [10.224, 5.585, 3.982], [9.503, 8.559, 4.436], [4.059, 9.76, 5.166], [4.628, 6.637, 4.415], [0.553, 3.894, 1.573], [9.605, 1.907, 1.062], [6.041, 7.647, 0.019], [10.511, 1.525, 7.509], [4.843, 9.692, 2.653], [1.244, 10.157, 8.061], [1.976, 1.856, 6.337], [8.581, 3.434, 3.77], [9.158, 0.98, 5.028], [5.268, 4.403, 6.698], [6.082, 0.937, 9.996], [5.235, 5.124, 1.254], [4.684, 1.8, 1.73], [1.93, 1.204, 1.364], [0.921, 10.241, 5.249], [6.954, 9.106, 4.899], [2.961, 3.471, 0.432], [5.965, 1.648, 7.313], [10.531, 3.629, 6.148], [7.943, 2.802, 9.535], [7.74, 7.56, 2.259], [1.735, 6.016, 10.518], [9.513, 5.94, 6.857], [2.059, 5.424, 6.213], [3.163, 8.139, 10.188], [7.366, 1.845, 2.124], [3.952, 10.557, 0.286], [8.155, 0.171, 7.34], [0.212, 7.724, 1.981], [10.252, 10.619, 2.408], [4.95, 3.41, 9.505], [7.424, 10.171, 0.869], [2.205, 9.393, 2.519], [0.328, 2.193, 3.765], [4.642, 9.706, 8.298], [2.528, 4.435, 3.515], [3.159, 6.919, 2.257], [5.477, 4.015, 3.82], [1.949, 3.877, 8.42], [1.514, 7.76, 4.71], [7.466, 6.061, 4.889], [10.295, 4.461, 9.164], [8.537, 5.235, 1.084], [9.105, 7.292, 10.092], [3.143, 1.174, 9.001], [5.766, 7.239, 6.903], [4.107, 6.002, 8.84], [9.891, 8.88, 7.089], [2.841, 8.159, 7.449], [7.004, 5.401, 8.901], [7.948, 3.461, 6.741], [0.745, 7.008, 8.108], [7.186, 8.85, 8.68], [6.177, 1.158, 4.434]], "Sn": [[0.385, 9.153, 3.512], [9.218, 1.604, 3.089], [8.954, 4.712, 5.309], [1.126, 3.988, 10.45], [4.239, 1.873, 10.58], [1.927, 7.841, 0.983], [6.353, 10.708, 8.28], [6.403, 3.501, 8.16], [0.234, 0.521, 0.549], [1.928, 2.745, 2.665], [7.811, 1.281, 0.229], [9.988, 10.537, 8.198], [4.23, 5.309, 2.949], [2.871, 9.97, 9.378], [1.114, 8.581, 6.558], [5.94, 7.137, 8.88], [0.491, 5.073, 7.383]], "Zn": [[4.152, 4.945, 10.492], [9.398, 7.306, 8.222], [9.347, 2.912, 8.179], [8.039, 8.81, 10.527], [6.766, 6.215, 1.305], [9.397, 7.03, 1.293], [3.474, 4.602, 7.224], [9.694, 4.503, 2.431], [2.78, 0.455, 5.316], [7.386, 1.732, 5.87], [1.304, 5.761, 4.406], [5.61, 9.427, 0.871], [3.475, 8.246, 3.766], [8.649, 9.897, 5.605], [4.502, 8.607, 6.601], [8.598, 5.106, 9.984]]}}, "run_times": ["melt and quench on the learned potential PET-MAD-S 1.6 (with VASP's single points, to correct its pressure), 6 runs (98 to 103 atoms): 2,251 to 4,546 s each on 16 vCPUs (AMD EPYC, Intel Xeon).", "r²SCAN+rVV10 relaxation in VASP, 6 runs (98 to 103 atoms): 616 to 2,287 s each on 16 vCPUs (AMD EPYC, Intel Xeon).", "r²SCAN response to a field in VASP, 4 runs (98 to 103 atoms): 2,578 to 4,474 s each on 16 vCPUs (AMD EPYC).", "r²SCAN+rVV10 force constants in VASP, 4 runs (98 to 103 atoms): 1,512 to 2,835 s each on 16 vCPUs (AMD EPYC, Intel Xeon).", "r²SCAN+rVV10 elastic constants in VASP, 5 runs (98 to 103 atoms): 2,640 to 5,813 s each on 16 vCPUs (AMD EPYC).", "HSE06 levels in VASP, 4 runs (98 to 103 atoms): 232 to 557 s each on 16 vCPUs (AMD EPYC, Intel Xeon).", "r²SCAN optical spectrum in VASP, 4 runs (98 to 103 atoms): 1,780 to 2,518 s each on 16 vCPUs (AMD EPYC, Intel Xeon).", "r²SCAN+rVV10 elastic constants in VASP, with no result: 3,617 s on 16 vCPUs (AMD EPYC)."]}